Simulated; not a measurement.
{"formula": "AgTaO3", "space_group": "Cmcm", "property": "Seebeck coefficient against doping and temperature", "of": {"carriers": "holes"}, "method": {"name": "Boltzmann equation at a constant relaxation time, on r²SCAN's bands with spin–orbit coupling", "program": "The DFT code and BoltzTraP2 26.3.1", "known_error": "In our only tests with gaps over 1 eV in r²SCAN, on three oxides and TiCoSb, whose gaps reach 2.2 eV, it fell short of all 14 measured coefficients, typically by a third."}, "notes": ["BoltzTraP2 interpolated the bands from 368 k-points that symmetry leaves distinct, and misses further points near the edges by about 1 meV.", "Each mass is that of one parabolic band with as many holes and the same conductivity or Seebeck coefficient.", "The values without an axis are for grains of all orientations side by side.", "While one sign of carrier conducts, the coefficient depends on how the relaxation time changes with energy, and not on its length. The second set of values has scattering in proportion to the density of states, which in doped crystals missed measurements by more, nearly always falling short, and sometimes had the wrong sign.", "Doping only moves the Fermi level in the static crystal's bands, which is crude at 10²¹ per cm³. Phonon drag and polarons are left out, and whether the crystal can be so doped or so heated isn't calculated.", "The remaining notes are on the crystal's structure and ground state.", "r²SCAN puts Cu's and Ag's filled d levels too high, so such a compound's gap is typically 0.8 to 1.5 eV too narrow, and can close."], "caution": "Some of these results are doubtful; see the notes after them.", "values": {"net_doping_per_cm3": [1e+18, 1e+19, 1e+20, 1e+21], "seebeck_coefficient_microvolt_per_K": {"300 K": [640, 445, 273, 162], "600 K": [822, 624, 428, 243], "900 K": [880, 681, 483, 288]}, "seebeck_coefficient_with_scattering_by_density_of_states_microvolt_per_K": {"300 K": [490, 294, 115, -4], "600 K": [667, 469, 273, 95], "900 K": [755, 557, 359, 169]}, "seebeck_coefficient_by_axis_microvolt_per_K": {"a": {"300 K": [629, 433, 256, 137], "600 K": [801, 603, 407, 224], "900 K": [872, 674, 476, 282]}, "b": {"300 K": [630, 435, 261, 145], "600 K": [807, 609, 412, 229], "900 K": [871, 673, 475, 281]}, "c": {"300 K": [657, 463, 294, 188], "600 K": [842, 644, 447, 260], "900 K": [887, 689, 491, 294]}}, "conductivity_over_relaxation_time_1e18_per_ohm_m_s": {"300 K": [0.012, 0.12, 1.1, 7.4], "600 K": [0.0052, 0.052, 0.51, 4.6], "900 K": [0.0034, 0.034, 0.34, 3.2]}, "conductivity_over_relaxation_time_by_axis_1e18_per_ohm_m_s": {"a": {"300 K": [0.01, 0.1, 0.93, 5.7], "600 K": [0.0038, 0.038, 0.37, 3.2], "900 K": [0.0023, 0.023, 0.23, 2.1]}, "b": {"300 K": [0.012, 0.12, 1.0, 6.6], "600 K": [0.0044, 0.044, 0.43, 3.8], "900 K": [0.0027, 0.027, 0.27, 2.5]}, "c": {"300 K": [0.014, 0.14, 1.3, 9.8], "600 K": [0.0074, 0.074, 0.73, 6.7], "900 K": [0.0051, 0.051, 0.51, 4.9]}}, "fermi_level_below_the_valence_band_top_eV": {"300 K": [-0.11, -0.05, 0.01, 0.09], "600 K": [-0.34, -0.22, -0.1, 0.02], "900 K": [-0.6, -0.42, -0.24, -0.06]}, "conductivity_mass_in_electron_masses": {"300 K": [2.3, 2.4, 2.6, 3.8], "600 K": [5.4, 5.4, 5.5, 6.2], "900 K": [8.3, 8.3, 8.4, 8.8]}, "seebeck_mass_in_electron_masses": {"300 K": [3.1, 3.2, 3.8, 6.8], "600 K": [6.4, 6.4, 6.5, 6.9], "900 K": [6.6, 6.6, 6.6, 6.6]}, "highest_power_factor_over_relaxation_time_1e10_W_per_m_K2_s": {"300 K": 19, "600 K": 27, "900 K": 26}, "doping_at_that_power_factor_per_cm3": {"300 K": 1e+21, "600 K": 1e+21, "900 K": 1e+21}, "seebeck_coefficient_at_that_power_factor_microvolt_per_K": {"300 K": 162, "600 K": 243, "900 K": 288}, "gap_of_these_bands_eV": 2.08}, "structure": {"cell": {"a": 7.813, "b": 7.874, "c": 7.878}, "sites": [["Ag", "4c", 0, 0.0039, 0.25], ["Ag", "4c", 0, 0.5056, 0.25], ["Ta", "8d", 0.25, 0.25, 0], ["O", "8e", 0.2136, 0, 0], ["O", "8f", 0, 0.2845, 0.0337], ["O", "8g", 0.216, 0.7445, 0.25]], "relaxed_in": "r²SCAN", "starting_structure": "a calculated one from the Open Quantum Materials Database"}, "ground_state": {"method": "r²SCAN", "program": "dft", "energy_above_hull_meV_per_atom": 0, "magnetic_order": "none"}, "notes_on_the_results": {"notes": ["The bands have a gap of 2.08 eV, against a gap of 2.16 eV without spin–orbit coupling.", "Within 0.3 eV of their top, the valence bands have maxima at the zone-boundary point k = (0, 1, 0) (one valley), at the zone-boundary point k = (0, 1, 0) (one valley, 0.04 eV lower), at the zone-boundary point k = (0.5, 0.5, 0.5) (2 valleys, shared by 2 bands, 0.12 eV lower), at Γ (one valley, 0.14 eV lower) and further off at other points. Here k is in the reciprocal axes of the conventional cell. Valleys with a barrier of under 15 meV between them count as one.", "The highest power factor is sought among the dopings of 10¹⁷ to 10²¹ per cm³ that give the coefficient the carriers' own sign, and leave the Fermi level within 0.5 eV of the gap. At 300, 600 and 900 K it is still rising at one of those limits."]}, "run_times": {"this_property": ["r²SCAN+SOC single point with band energies, 3 runs (20 atoms, 32 k-points): from 18 s (bands at 36 k-points) to 80 s (bands at 188 k-points) on 16 vCPUs (AMD EPYC), summing to 2.8 min.", "BoltzTraP2, band interpolation and Boltzmann transport (20 atoms, 19 bands, 368 irreducible k-points): 7 s on 4 vCPUs (AMD EPYC).", "BoltzTraP2, band interpolation and search for valleys (20 atoms, 19 bands, 368 irreducible k-points): 3 s on 4 vCPUs (AMD EPYC).", "Together these used 45 vCPU-minutes."]}}